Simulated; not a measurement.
{"formula": "Ba2Mg(BO3)2", "space_group": "R-3m", "property": "point defect", "of": {"defect": "Dy on Ba's site"}, "method": {"name": "r²SCAN supercell at one k-point, searched from several starting structures in PBEsol, corrected for its size, and set against HSE06's band edges, with the 4f electrons of Dy held in the core, as many as Dy³⁺ has", "program": "VASP 6.6.1, with our DFT code for the band edges and the permittivity, and pydefect 0.10.1 for the correction", "known_error": "This sort of defect wasn't checked systematically, but donors' levels deeper than 0.1 eV were 0.4 eV from measured ones on average, and anion vacancies' 0.6 eV; any level at which the 4f shell of Dy gains or loses an electron is missing, and so is any charge that needs one; formation energies were 0.5 eV off for Schottky and Frenkel pairs, nearly all in halides, and a like calculation of neutral oxygen vacancies was 0.8 eV off."}, "notes": ["Charges from +1 to −3 were calculated, in a supercell of 66 atoms whose images lie 9.9 Å apart. There, at one mean-value k-point, away from Γ, VASP relaxed 21 defect structures with PBEsol, and then, with r²SCAN, the best at each charge that the defect held. A relaxation stops, often at its first step in the second functional, once it is predicted to gain under 4 meV more in the first or 8 meV in the second, and that gain is counted. One that runs out of steps may have up to 50 meV left. The size correction (after Kumagai and Oba) uses a static permittivity of 10.7 to 12.5 by axis.", "The remaining notes are on the crystal's structure and ground state.", "The gap in r²SCAN is typically 20 to 30% too narrow, by our tests."], "caution": "Some of these results are doubtful; see the notes after them.", "structure": {"cell": {"a": 5.352, "c": 16.563}, "sites": [["Ba", "6c", 0, 0, 0.2238], ["Mg", "3a", 0, 0, 0], ["B", "6c", 0, 0, 0.4101], ["O", "18h", 0.1495, 0.8505, 0.5908]], "relaxed_in": "r²SCAN", "starting_structure": "a measured one from the Crystallography Open Database"}, "values": {"host_band_gap_eV": 6.61, "stable_charges": [1, 0, -1, -2], "transition_levels": [{"charges": "+1/0", "above_valence_band_eV": 4.59, "below_conduction_band_eV": 2.02}, {"charges": "0/-1", "above_valence_band_eV": 5.37, "below_conduction_band_eV": 1.23}, {"charges": "-1/-2", "above_valence_band_eV": 6.31, "below_conduction_band_eV": 0.29}], "formation_energy_with_fermi_level_at_valence_band_top_eV": {"+1": -2.17, "0": 2.42, "-1": 7.79, "-2": 14.11, "-3": 20.91}, "formation_energy_with_fermi_level_in_mid_gap_eV": 1.14, "growth_for_these_energies": {"favours_the_defect": "most", "chemical_potentials_from_elements_at_0_K_eV": {"Dy": -2.83, "Ba": -1.74}, "in_equilibrium_with": ["solid MgO from the Materials Project", "solid BaB₆ from the Materials Project", "solid Dy₂O₃ from the Materials Project", "solid DyBO₃ (structure by analogy)"]}, "unpaired_electrons_outside_4f_shells": {"+1": 0, "0": 1, "-1": 0, "-2": 1}, "capture_of_a_carrier": {"charge_before": 0, "captures": "hole", "zero_phonon_line_eV": 4.59, "relaxation_energy_eV": 1.29, "mean_phonon_energy_meV": 54, "huang_rhys_factor": null, "classical_barrier_to_nonradiative_capture_eV": 2.11, "emission_peak_if_radiative_eV": 3.3, "emission_width_at_300_K_eV": 0.7}}, "ground_state": {"method": "r²SCAN", "program": "our DFT code", "energy_above_hull_meV_per_atom": 0, "magnetic_order": "none"}, "notes_on_the_results": {"notes": ["Aligned by the mean electrostatic potential, HSE06's valence-band top lies 0.86 eV below r²SCAN's, and its conduction-band bottom 0.24 eV above r²SCAN's, whose gap is 5.50 eV with the supercell's settings. Unless it is said below, a deep level stays put while those edges move, so its depth changes by that edge's shift.", "At a charge of +1, it has 9 O at 2.50 to 2.68 Å and 3 B at 2.97 to 3.09 Å, where Ba had 9 O at 2.74 to 2.98 Å and 4 B at 3.08 to 3.14 Å (of which 1 B is now 3.31 Å away). At a charge of 0, with one unpaired electron and 73% of the atoms' spin on one Dy, it has 9 O at 2.49 to 2.91 Å and 4 B at 2.51 to 3.00 Å, where Ba had 9 O at 2.74 to 2.98 Å and 4 B at 3.08 to 3.14 Å (of which 3 O are now 3.96 Å away), and lies 0.7 Å off the site. At a charge of −1, it has 4 B at 2.39 to 3.00 Å, 6 O at 2.50 to 2.56 Å and 3 Mg at 3.38 Å, where Ba had 9 O at 2.74 to 2.98 Å and 4 B at 3.08 to 3.14 Å (of which 3 O are now 3.81 to 3.84 Å away), and lies 0.5 Å off the site. At a charge of −2, with one unpaired electron and 52% of the atoms' spin on one Dy, it has 4 B at 2.36 to 3.33 Å, 7 O at 2.42 to 2.93 Å and 1 Mg at 3.17 Å, where Ba had 9 O at 2.74 to 2.98 Å and 4 B at 3.08 to 3.14 Å (of which 3 O are now 3.85 to 4.16 Å away), and lies 0.5 Å off the site.", "At a charge of 0 the defect can capture a hole from the valence-band top, which frees 4.59 eV. The atoms then move, by 14.1 amu^½ Å in mass-weighted distance, and give 1.29 eV to phonons, so the emission peaks at 3.30 eV. Of that relaxation, 0.55 eV is the correction for the cell's size, mostly for the ions' polarisation beyond it. The motion and its forces are only those within the cell. By the forces that set off that motion, the phonons' mean energy is 54 meV, and so the Huang–Rhys factor is 24. That makes the band 0.62 eV wide at half its height in the cold, and 0.70 eV at 300 K. The two states' parabolas cross 2.1 eV up, which is the classical barrier to capture without light. Any error in HSE06's gap passes into these energies. Stiff modes rule the phonons' mean energy, and far softer ones the atoms' motion, so that Huang–Rhys factor can't be trusted. This isn't the light of a transition within Dy's own d or f shells, which wasn't calculated. The hole is taken from its band's edge, though by this method it first traps itself in this crystal, by 0.44 eV, which would lower the zero-phonon line by as much. In our tests in GaN, this method's emission peaks were 0.15 to 0.9 eV too low.", "The 4f electrons of Dy are held in the core, so any band edge, level or trapping that they would bring is left out. That near the conduction-band bottom, and at so high a charge, (−1/−2) may not lie in the gap at all, given the error of the correction for the cell's size.", "O₂ is taken as no richer than at 1000 K and 1 bar, and all else is at 0 K. With the Fermi level less than 2.17 eV above the valence-band top its energy is below zero, so it would form until it had pushed the Fermi level back.", "The size correction reaches 1.6 eV, so the energy at a charge of −3 is less sure. By this method, the last electron at a charge of −2 is bound hardly more deeply, if at all, than one that traps itself in the perfect crystal, which gains 0.84 eV with its self-interaction avoided. So it may belong or pass to the host, and that charge may not be stable. Only the nearest neighbours are listed, so longer bonds may be left out. HSE06 often makes so wide a gap too narrow, by a few tenths of an eV or, in the widest, by over 2 eV, so levels may lie further from one edge or both than is given, and one just inside the true gap may be missed. The edges' error also passes into the formation energies of charged states, and of those with a shallow or localised carrier."]}, "run_times": {"this_property": ["Our DFT code, r²SCAN single point (11 atoms, 108 k-points): 3 s on 4 vCPUs (AMD EPYC 9R45).", "Our DFT code, HSE06 single point with band energies (11 atoms, 50 k-points, bands at 1 k-point): 16 s on 16 vCPUs (AMD EPYC).", "Our DFT code, r²SCAN single point with band energies (11 atoms, 196 k-points, bands at 4 k-points): 7 s on 4 vCPUs (AMD EPYC).", "Our DFT code, r²SCAN DFPT Γ-point phonons, permittivity and Born charges with their ground state (11 atoms, 108 k-points, further k-points of its own for the field's response): 48 s on 4 vCPUs (Intel Xeon 6975P-C).", "pydefect, finite-size charge corrections, 25 runs: 2 to 3 s each on 4 vCPUs (AMD EPYC), summing to 55 s.", "Its runs, timed or not, include those on the perfect crystal, and any on an element, but not those behind its hull of competing phases."]}}